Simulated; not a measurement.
{"formula": "CsLiBr2", "space_group": "P4/nmm", "property": "band gap", "method": {"name": "HSE06, without phonons or spin–orbit coupling, but for the values that name the coupling", "program": "dft", "known_error": "In our tests on ten ionic halides to which it gave 4 to 6 eV, HSE06 was 1.1 to 2.6 eV narrower than the measured band gap."}, "structure": {"origin_choice": 2, "cell": {"a": 5.135, "c": 9.798}, "sites": [["Cs", "2c", 0.25, 0.25, 0.2982], ["Li", "2c", 0.25, 0.25, 0.9157], ["Br", "2a", 0.75, 0.25, 0], ["Br", "2c", 0.25, 0.25, 0.6627]], "relaxed_in": "r²SCAN+rVV10", "starting_structure": "a calculated one from the Materials Project"}, "values": {"band_gap_eV": 5.53, "gap_type": "indirect", "valence_top_at": "A", "conduction_bottom_at": "Γ", "least_direct_gap_eV": 5.84, "least_direct_gap_at": "Γ", "band_gap_with_spin_orbit_eV": 5.51}, "ground_state": {"method": "r²SCAN+rVV10", "program": "dft", "energy_above_hull_meV_per_atom": 1, "band_gap_eV": 4.99, "magnetic_order": "none"}, "notes_on_the_results": {"notes": ["The gap with spin–orbit coupling is HSE06's, less the 0.02 eV that the coupling takes from the gap in r²SCAN on this structure."]}, "run_times": {"this_property": ["HSE06 single point with band energies (8 atoms, 18 k-points, bands at 2 k-points): 8 s on 16 vCPUs (AMD EPYC).", "r²SCAN single point, 2 runs (8 atoms): 6 s (75 k-points) and 9 s (150 k-points) on 4 vCPUs (AMD EPYC).", "r²SCAN single point with band energies, 3 runs (8 atoms, 75 k-points): from 7 s (bands at 12 k-points) to 10 s (bands at 43 k-points) on 4 vCPUs (AMD EPYC), summing to 24 s.", "r²SCAN+SOC single point with band energies (8 atoms, 75 k-points, with a search for the band edges over many further k-points): 8 s on 16 vCPUs (AMD EPYC).", "Together these used 6.9 vCPU-minutes.", "Of these, the runs added for a study of the band edges with spin–orbit coupling (methods run: r²SCAN, r²SCAN+SOC) used 4.7 vCPU-minutes.", "A calculation may also rest on runs that weren't added for it."]}}